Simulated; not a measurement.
{"formula": "Ni3PdSi4", "space_group": "P2_1/m", "property": "vacancy", "of": {"defect": "Si vacancy", "site": ["Si", "2e", 0.2023, 0.25, 0.0392], "charge": 0}, "method": {"name": "r²SCAN supercell, relaxed in a fixed cell", "program": "dft", "known_error": "In 25 pure metals the vacancy's energy was 0.3 eV from the measured one on average and up to 1.1 eV off; no alloy or metallic compound was checked, and of magnetic compounds only two oxides, whose O vacancies were 0.3 and 0.9 eV too high."}, "notes": ["It is in a supercell of 96 atoms that repeats every 10.5 Å.", "In the compound the chemical potential of Si is at most its element's, and wherever it is lower, the vacancy costs less by as much.", "An element's sites are numbered in the order in which the structure lists them."], "values": {"formation_energy_with_its_atom_put_in_its_element_eV": 1.19, "the_same_with_no_atom_moved_eV": 1.5, "element_as": "Si (space group Fd-3m)", "change_of_net_moment_muB": 0.0}, "structure": {"cell": {"a": 5.247, "b": 3.362, "c": 11.474, "beta": 90.28}, "sites": [["Ni", "2e", 0.0026, 0.25, 0.3509], ["Ni", "2e", 0.5063, 0.25, 0.4103], ["Ni", "2e", 0.5079, 0.25, 0.9006], ["Pd", "2e", 0.0063, 0.25, 0.8412], ["Si", "2e", 0.1786, 0.25, 0.5395], ["Si", "2e", 0.2023, 0.25, 0.0392], ["Si", "2e", 0.6615, 0.25, 0.2203], ["Si", "2e", 0.6766, 0.25, 0.6979]], "relaxed_in": "r²SCAN", "starting_structure": "an ordered model of a disordered alloy, made by putting other elements into a structure from the Materials Project or the Crystallography Open Database and relaxing it with the learned potential PET-OMat"}, "ground_state": {"method": "r²SCAN", "program": "dft", "energy_above_hull_meV_per_atom": 32, "magnetic_order": "none"}, "notes_on_the_results": {"notes": ["Of the sites that DFT relaxed, the cheapest is Si2.", "Relaxing moves the nearest atoms: 3 Ni by 0.05 Å outwards on average; 3 Pd by 0.01 Å outwards on average.", "A learned potential (PET-OMat) gave DFT its first guesses, and found no other low minimum by pushing the atoms around this vacancy. Also relaxed: Si4, 0.03 eV higher (its largest move is Si's 0.12 Å); Si3, 0.09 eV higher (its largest move is Si's 0.16 Å); Si1, 0.51 eV higher (its largest move is Si's 0.12 Å). Part of that comparison is only on the relaxation's coarser k-points."]}, "run_times": {"this_property": ["The learned potential PET-OMat, relaxations of a supercell with a vacancy (95 atoms, 4 defect positions): 51 s on 16 vCPUs (Intel Xeon).", "r²SCAN relaxation in a fixed cell, 5 runs (3×3×3 k-mesh): from 2.1 min to 2.6 min (both of those: 95 atoms, 4 steps) on 16 vCPUs (AMD EPYC), summing to 12 min.", "r²SCAN single point, 16 runs: from 19 s (16 atoms, 720 k-points) to 5.3 min (95 atoms, 120 k-points) on 16 vCPUs (AMD EPYC), summing to 55 min.", "r²SCAN single point (16 atoms, 162 k-points): 21 s on 4 vCPUs (AMD EPYC).", "Together these used 18 vCPU-hours.", "Its runs, timed or not, include those on the perfect crystal, but not any shared ones behind its element's energy."]}}